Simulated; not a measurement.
{"formula": "CoAs3", "space_group": "Im-3", "property": "the optical frequencies, with the atoms that move in each", "method": {"name": "lattice dynamics at Γ, starting from the crystal as relaxed in revTPSS", "program": "VASP 6.6.1", "run_in": "revTPSS", "as_run": ["VASP calculated the vibrations at Γ from displacements in revTPSS, for the relaxed crystal."], "in_general": "The harmonic frequencies at the zone centre of the primitive cell are calculated in the ground state's own method and magnetic order, for a metal or an insulator. They leave out the longitudinal shift, anharmonicity and the rest of the zone, so they can't show that a crystal is stable. Against 15 or more crystals' measurements, r²SCAN's and HSE06's highest frequency was typically 2 or 3% off, more if soft. Our DFT code gives the force constants, or VASP the forces on displaced atoms, from which our own scripts take them. The scripts impose the crystal's symmetry and the acoustic sum rule, and find the modes."}, "notes": ["VASP calculated the vibrations at Γ from displacements in revTPSS, for the relaxed crystal."], "values": {"lowest_optical_vibration_at_Γ_in_cm⁻¹": 119, "highest_vibration_at_Γ_without_the_longitudinal_shift_in_cm⁻¹": 328}, "structure": {"cell": {"a": 8.164}, "sites": [["Co", "8c", 0.25, 0.25, 0.25], ["As", "24g", 0, 0.152, 0.3418]], "relaxed_in": "revTPSS", "starting_structure": "a measured one from the Crystallography Open Database"}, "notes_on_the_results": {"notes": ["Optical vibrations at Γ in cm⁻¹, each with the element that has the largest share of its kinetic energy: 119 (×3, 97% As), 123 (×3, 100% As), 158 (64% As), 163 (×3, 85% As), 167 (×3, 100% As), 182 (×2, 64% As), 198 (×2, 100% As), 208 (×3, 90% As), 217 (100% As), 222 (×3, 100% As), 241 (×3, 68% As), 255 (×3, 100% As), 256 (100% As), 266 (×2, 100% As), 295 (×3, 78% Co), 307 (64% Co), 309 (×3, 67% Co), 321 (×2, 64% Co), 328 (×3, 75% Co).", "Each element's frequency in cm⁻¹, if one of its atoms moved in every primitive cell, all in step, with the other atoms held, as a root mean square over sites and directions: Co 280 and As 208. The root mean square of all the frequencies at Γ, with the three acoustic ones as zero, is 228 cm⁻¹."]}, "run_times": {"this_calculation": ["VASP, revTPSS forces in one displaced cell for Γ phonons, 6 runs (16 atoms, 7×7×7 k-mesh): 24 to 60 min each on 16 vCPUs (AMD EPYC), summing to 4.4 h."]}}